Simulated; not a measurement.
{"step": "C2H5* → C2H4* + H*", "face": "Mo(321)", "about": "Part of a network of reactions for the thermal atomic layer deposition of Mo on itself. The slab was cut from the crystal at rev-vdW-DF2's lattice (a = 3.149 Å), and is 8.2 Å thick, with its lowest 45% of atoms held. It has narrow (110) terraces, between close-packed steps. In rev-vdW-DF2's tests of this slab with Cl, CO and an adatom, a finer k-mesh than the energies' moved an energy of adsorption by up to 0.02 eV (0.9%), a wider cell (where the site was the same) by 0.010 eV (0.5%), and more held layers by 0.007 eV (0.4%), where the percentages are of those energies' mean size.", "method": "Plane-wave PAW DFT in our DFT code. rev-vdW-DF2 made the structures and vibrations, from starts that learned potentials proposed, and r²SCAN+rVV10, optB88-vdW and RPBE are single points on those structures. optB88-vdW is close kin to rev-vdW-DF2, so their agreement shows little, and RPBE has no dispersion, so it binds large fragments too weakly. A star marks what is adsorbed. Each fragment is alone in its cell on a clean face, where a film that grows is crowded and rough. Energies are electronic, with no zero-point energy unless they say so. The slab is Mo66, with its lowest 30 atoms held, in a cell of 1.11 nm² by 25 Å, with a dipole correction. Its k-mesh is 2×2 shifted for structures and 3×3 for energies, which are extrapolated from a Gaussian smearing of 0.2 eV. Each energy had a search for lower electronic states. rev-vdW-DF2's also tested for a magnet, and the other methods have spin only where it found one. Wavenumbers are with the slab held still, so by the reduced mass the stretch of a bond to one of its atoms is too low, by up to about half where that atom is much the lighter. Reactants and products are each at their lowest found, and apart, from runs that aren't among those timed here. Atoms count as bonded within 1.22 times the sum of their covalent radii plus 0.1 Å, and hollows of different stacking aren't told apart.", "search": "The learned potential PET-MAD began 18 scans and 40 guesses with the bonds half made, and refined the lowest, which it also tried at 24 other places. Another learned potential climbed from 32 copies of the lowest tops. DFT tried 2 of the lowest paths, and a lower one may exist. Moves between sites and conformers are taken to be faster than the step. One calculator jumped between all these structures, which is the likely cause of any warning on its trajectory's energy.", "known_errors": ["Against 15 barriers of small molecules on Ru, Rh, Ir and NiAl, derived from measurements (three are those of functionals that match molecular beams, one of them RPBE), the mean absolute error was 0.41 eV (46% of the mean size) in rev-vdW-DF2, 0.50 (55%) in r²SCAN+rVV10, 0.35 (39%) in optB88-vdW and 0.16 (18%) in RPBE. On average rev-vdW-DF2 put the 7 from the gas 0.56 eV (77%) too low, the 5 splittings on the surface 0.29 eV (31%) too low and the 3 recombinations 0.28 eV (22%) too high. In rev-vdW-DF2, 29 differences between them of over 0.2 eV (0.87 on average) were 58% off, and 86% had the right sign. So rev-vdW-DF2 missed our pass mark (0.2 eV and 25%, with differences under 50% off and 85% right in sign). RPBE met it. Trends between faces are barely tested. No measured case had a halogen, a precursor or a large ligand, or was on Mo or a silicide.", "A random 162 steps were searched again on PET-MAD alone, about three times as hard and from another seed. In rev-vdW-DF2 its top was over 0.1 eV lower (about 14% of a typical barrier) in 24, and that much higher in 11. Only 10 of the lower ones were converged saddles that lead to the products, and those were at most 0.5 eV lower.", "As a test of the program alone, VASP made r²SCAN+rVV10 single points on the same structures for 1099 steps of smaller fragments without spin. Its barriers differed from our DFT code's by a mean 0.004 eV (0.6% of their mean size), and by at most 0.03."], "outcome": "The top is a saddle that was converged on DFT's forces, with a negative curvature along its mode. DFT relaxations from its two sides gave the structures before and after it. Those could stop at 0.05 eV/Å, so either may be a shelf and no true minimum.", "top_above_the_reactants_eV": {"rev-vdW-DF2": 0.19, "r²SCAN+rVV10": 0.19, "optB88-vdW": 0.22, "RPBE": 0.21, "range": "0.03 eV, 15% of their mean size (0.03 eV without RPBE)"}, "reaction_energy_eV": {"rev-vdW-DF2": -0.42, "r²SCAN+rVV10": -0.5, "optB88-vdW": -0.27, "RPBE": 0.02, "range": "0.52 eV, 172% of their mean size (0.23 eV without RPBE)", "signs": "too near zero to tell"}, "rates": {"about": "By transition-state theory, at kT/h over the highest in free energy of the top and the two sides, with no tunnelling, diffusion or count of equivalent paths. Where two fragments meet, a constant is per site, and is to be multiplied by both coverages. The adsorbate's atoms vibrate harmonically on a rigid slab, with imaginary modes and those under 50 cm⁻¹ raised to that, which understates the entropy of what is loosely bound.", "°C": [200, 300, 400], "forward": {"rev-vdW-DF2_zero_point_change_to_the_top_eV": -0.12, "rev-vdW-DF2_prefactor_over_the_top_at_300_°C_per_s": "5.9e+12", "log10_rate_constant_per_s": {"rev-vdW-DF2": [11.9, 12.1, 12.3], "r²SCAN+rVV10": [11.9, 12.1, 12.3], "optB88-vdW": [11.6, 11.8, 12.0], "RPBE": [11.7, 12.0, 12.1], "range": [0.3, 0.3, 0.3], "range_without_RPBE": [0.3, 0.3, 0.3]}}, "backward": {"rev-vdW-DF2_zero_point_change_to_the_top_eV": 0.05, "rev-vdW-DF2_prefactor_over_the_top_at_300_°C_per_s": "5.6e+13", "log10_rate_constant_per_s": {"rev-vdW-DF2": [6.6, 7.9, 8.8], "r²SCAN+rVV10": [5.8, 7.2, 8.3], "optB88-vdW": [7.8, 8.9, 9.7], "RPBE": [11.1, 11.6, 12.0], "range": [5.3, 4.4, 3.7], "range_without_RPBE": [2.0, 1.7, 1.4]}}}, "in_rev-vdW-DF2": {"apart": {"C2H5*": "C to 2 Mo; C to 1 Mo; H to 1 Mo", "C2H4*": "C to 3 Mo (×2); H to 1 Mo (×3)", "H*": "H to 2 Mo"}, "along_the_path": {"before": {"eV_against_the_top_on_the_structures_mesh": -0.2, "parting_C4–H6_Å": 1.17, "bonded": "C to 2 Mo; C to 1 Mo; H to 1 Mo"}, "top": {"eV_against_the_top_on_the_structures_mesh": 0.0, "parting_C4–H6_Å": 1.54, "bonded": "C to 2 Mo; C to 1 Mo; H to 1 Mo"}, "after": {"eV_against_the_top_on_the_structures_mesh": -0.2, "parting_C4–H6_Å": 2.15, "bonded": "C to 2 Mo; C to 1 Mo; H to 2 Mo"}}, "at_the_top": {"bonds_to_the_slab_Å": {"C1–Mo(s)": [2.29, 2.35], "C4–Mo(s)": [2.31], "H6–Mo(s)": [1.81]}, "own_bonds_Å": {"C1–H2": 1.12, "C1–H3": 1.1, "C1–C4": 1.47, "C4–H5": 1.09, "C4–H7": 1.09}, "bader_charge_e": -0.59, "bader_charges_e": {"C1": -0.38, "H2": 0.01, "H3": 0.03, "C4": -0.14, "H5": 0.04, "H6": -0.2, "H7": 0.05}, "work_function_eV": {"clean": 4.45, "with_it": 4.07}, "d_band_centre_of_the_bonded_atoms_when_clean_eV": -0.15, "largest_move_of_a_slab_atom_Å": 0.17, "wavenumbers_cm-1": "842i 84 119 197 360 387 469 641 822 929 971 1065 1088 1199 1350 1403 1682 2780 2986 3000 3075", "structure_Å": "C1 0.00 0.00 1.97; H2 1.11 0.08 2.01; H3 -0.37 -0.90 2.48; C4 -0.68 1.25 2.37; H5 -1.41 1.16 3.17; H6 -1.74 1.90 1.45; H7 -0.05 2.14 2.46; Mo(s) -1.14 0.80 0.15; Mo(s) 0.80 -1.09 0.06"}}, "run_times": ["a search for a fragment's poses with the learned potential PET-MAD (73 atoms): 126 s on 16 vCPUs (AMD EPYC).", "a search for a step's saddles with the learned potential PET-MAD (73 atoms): 561 s on 16 vCPUs (AMD EPYC).", "rev-vdW-DF2 search for a saddle and its ends in our DFT code, with the learned potential PET-MAD choosing the steps (73 atoms): 1,752 s on 16 vCPUs (AMD EPYC).", "rev-vdW-DF2 relaxation of a slab in our DFT code (66 atoms): 29 s on 16 vCPUs (AMD EPYC).", "rev-vdW-DF2 single point on a slab in our DFT code, with a search for lower electronic states, 3 runs (66 to 73 atoms): 16 to 770 s each on 16 vCPUs (AMD EPYC, Intel Xeon).", "r²SCAN+rVV10 single point on a slab in our DFT code, with a search for lower electronic states, 2 runs (66 to 73 atoms): 117 to 143 s each on 16 vCPUs (AMD EPYC).", "optB88-vdW single point on a slab in our DFT code, with a search for lower electronic states, 2 runs (66 to 73 atoms): 36 to 169 s each on 16 vCPUs (AMD EPYC, Intel Xeon).", "RPBE single point on a slab in our DFT code, with a search for lower electronic states, 2 runs (66 to 73 atoms): 34 to 193 s each on 16 vCPUs (AMD EPYC, Intel Xeon).", "searches for saddles and their ends with a learned potential, and not DFT (73 atoms): 17 s on one shared H100.", "rev-vdW-DF2 force constants of an adsorbate by finite differences in our DFT code, 2 runs (73 atoms): 229 to 391 s each on 16 vCPUs (AMD EPYC)."]}